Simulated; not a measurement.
{"formula": "K2Mn3Br8", "space_group": "C2/m", "property": "relaxed structure and formation energy", "method": {"name": "r²SCAN+U+rVV10 (U = 1.7 eV on Mn)", "program": "dft", "known_error": "On oxides and halides with a U in our tests, it missed measured formation enthalpies by 0.03 eV per atom and volumes by 2% on average. Its competing phases and elements may have used any of our builds. Put on one zero, their energies agreed within 0.13 meV per atom in nine of ten, but about one magnetic run in fifty ended in another state."}, "notes": ["A learned potential took the relaxation's first steps, and DFT finished it. No distortion of lower symmetry was looked for, except any that an order of spins or orbitals brings, so the crystal may be unstable against one.", "The hull is built from a list of measured and predicted phases of these elements, in the same method. Most of those were relaxed by a learned potential and then loosely by DFT, which in a few left the potential's cell as it was.", "The energies of the metals with a U, and of O₂, F₂ and Cl₂, each have a shift that is fitted to measured formation enthalpies.", "A label such as Mn1 counts that element's sites, in the structure's order.", "The formation energy is relative to bcc K, Mn's fitted energy and solid Br₂.", "Our list of phases has no other structure of this formula, so none was compared.", "Its gap is called direct or indirect in the zone of the magnetic cell, which is twice as large as the crystal's primitive cell and folds its bands.", "In our tests on five chlorides and bromides, the gap in r²SCAN with a U was up to 1.5 eV too narrow.", "r²SCAN+U+rVV10 can choose the wrong magnetic order, or give one to a crystal that really has none."], "structure": {"cell": {"a": 15.614, "b": 7.92, "c": 6.884, "beta": 107.55}, "sites": [["K", "4i", 0.2604, 0, 0.8324], ["Mn", "2a", 0, 0, 0], ["Mn", "4h", 0, 0.2603, 0.5], ["Br", "4i", 0.1009, 0, 0.4001], ["Br", "4i", 0.3907, 0, 0.5533], ["Br", "8j", 0.0986, 0.2371, 0.8933]], "relaxed_in": "r²SCAN+U+rVV10 (U = 1.7 eV on Mn)", "before_relaxation": {"source": "a calculated one from the Alexandria database", "space_group": "C2/m", "cell": {"a": 15.868, "b": 8.069, "c": 6.975, "beta": 107.71}, "sites": [["K", "4i", 0.2633, 0, 0.8317], ["Mn", "2a", 0, 0, 0], ["Mn", "4h", 0, 0.2603, 0.5], ["Br", "4i", 0.0986, 0, 0.3986], ["Br", "4i", 0.3933, 0, 0.5476], ["Br", "8j", 0.0969, 0.2319, 0.8895]]}}, "values": {"formation_energy_eV_per_atom": -1.466, "energy_above_hull_meV_per_atom": 33, "band_gap_eV": 3.87, "gap_is_direct": false, "least_direct_gap_eV": 3.96, "density_g_per_cm3": 3.61, "volume_Å3_per_atom": 31.22, "magnetic_order": "antiferromagnetic", "kind_of_order_is_decided_in_this_method": true, "net_moment_μB_per_formula_unit": 0.0, "dimensions_of_bonding": 3, "is_polar": false, "nearest_neighbours_Å": {"Mn–Br": 2.65, "K–Br": 3.19}, "neighbours": {"K": "6 Br at 3.19 to 3.27 Å [KBr₆ trigonal prism]", "Mn1": "6 Br (4 at 2.67 and 2 at 2.73 Å) [MnBr₆ octahedron, angles 86 to 94°]", "Mn2": "6 Br (2 at 2.65, 2 at 2.69 and 2 at 2.80 Å) [MnBr₆ octahedron, angles 84 to 96°]", "Br1": "3 Mn (1 at 2.73 and 2 at 2.80 Å) and 1 K at 3.25 Å", "Br2": "2 Mn at 2.65 Å (91° apart) and 1 K at 3.19 Å", "Br3": "2 Mn at 2.67 and 2.69 Å (97° apart) and 2 K at 3.20 and 3.27 Å"}, "shortest_distances_of_other_pairs_Å": {"Mn–Mn": 3.8}, "lowest_mixture_of_other_formulas": [{"formula": "KMnBr3", "space_group": "Pnma", "share_of_atoms": 0.769, "formation_energy_eV_per_atom": -1.572, "structure_is_from": "the Materials Project"}, {"formula": "MnBr2", "space_group": "P-3m1", "share_of_atoms": 0.231, "formation_energy_eV_per_atom": -1.259, "structure_is_from": "the Materials Project"}], "energy_above_that_mixture_meV_per_atom": 33}, "notes_on_the_results": {"notes": ["Through its 6 Br, each Mn shares edges with 4 Mn. That count leaves out K.", "The relaxed crystal is itself among the listed phases, one from Alexandria.", "Occupations of the d shells' natural orbitals, out of 1 for each spin, with U = 1.7 eV on Mn: Mn1, majority 1.00 × 5 and minority 0.11, 0.09, 0.03, 0.02 × 2; Mn2, majority 1.00 × 5 and minority 0.10, 0.09, 0.02 × 3."]}, "run_times": {"relaxation_and_ground_state": ["The learned potential PET-OMat, first guess at the structure, which DFT may not use (13 atoms): 11 s on 4 vCPUs (Intel Xeon).", "r²SCAN+U+rVV10 single point, 5 runs (13 atoms, spin-polarised): from 8 s (30 k-points, light settings) to 31 s (24 k-points) on 4 vCPUs, summing to 86 s.", "r²SCAN+U+rVV10 single point, 15 runs (spin-polarised): from 8 s (13 atoms, 36 k-points, light settings) to 71 s (26 atoms, 64 k-points) on 16 vCPUs (Intel Xeon), summing to 5.1 min.", "r²SCAN+U+rVV10 relaxation (13 atoms, 24 k-points, spin-polarised, 5 steps): 20 s on 16 vCPUs (Intel Xeon).", "r²SCAN+U+rVV10 single point with band energies, 2 runs (26 atoms, 64 k-points, spin-polarised): 54 s (bands at 44 k-points) and 93 s (bands at 58 k-points) on 16 vCPUs (Intel Xeon).", "Together these used 2.2 vCPU-hours."]}}